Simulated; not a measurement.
{"material": "amorphous Zr₆₃Ti₂₇Al₁₀", "family": "amorphous metals", "design": {"base": "Zr", "second": "Al", "second_percent": 10, "third": "Ti", "third_percent": 27, "fourth": null, "fourth_percent": 0}, "nominal_atomic_percent": {"Al": 10.0, "Ti": 27.0, "Zr": 63.0}, "method": "One cell of this glass, which learned potentials quenched from the melt and DFT then relaxed. One cell's values scatter about the glass's. So fast a quench leaves more disorder than a real glass has, and the composition may really crystallise or unmix. VASP then calculated the cells in r²SCAN at one k-point, without spin. A cell counts as relaxed if no force is over 0.15 eV/Å. A learned potential proposes how the ions follow a strain, and directions in which it slides are pinned. That can leave one cell's modulus a fifth too high. The moduli are Voigt's averages, an upper bound. Neighbours are counted within the mean of their solid-angle shells, and their means are over the atoms. The mean bond length is over all those pairs. The check against measurements used each kind of bond's median instead, and not this mean. The formation energy is from the elements' crystals and molecules, whose runs had their own cutoff and k-meshes, with no correction.", "check_against_measurements": {"summary": "Against measurements on amorphous metals, this method's mean error, and its root-mean-square error in a change, were: density 3% high and 9% (31 cases); Young's modulus 9% low and 17% (58 cases, and 2 with no value). Over amorphous materials of all sorts, they were 1% high and 2% for 50 bond lengths, and 1% high and 13% for 53 coordination numbers. No formation energy or thermal conductivity was compared. Magnetisations were compared almost only for alloys rich in Fe, Co and Ni. The spins start parallel, so a dilute alloy can keep a moment here and really be no ferromagnet, as Co₄₅Y₅₅ did, with 0.12 T.", "properties": {"density": {"bar": "missed, with an error in a change of 9%, against a bar of 5.5% and 80% for predicting no change", "least_change_taken_as_resolved": "10%"}, "Young's modulus": {"bar": "missed, with an error in a change of 17% (20% among films), against a bar of 11% and 81% for predicting no change", "least_change_taken_as_resolved": "22%"}}}, "atoms_in_the_cell": {"Al": 10, "Ti": 27, "Zr": 63}, "density_g_per_cm3": 5.793, "youngs_modulus_gpa": null, "mean_coordination": 12.14, "mean_bond_length_angstrom": 3.131, "formation_energy_ev_per_atom": 0.031, "bulk_modulus_gpa": null, "shear_modulus_gpa": null, "failures": [], "structure_from_the_learned_potential": {"cubic_cell_side_angstrom": 12.806, "positions_angstrom": {"Al": [[0.009, 6.151, 4.821], [3.791, 9.455, 10.74], [5.347, 1.582, 9.753], [10.761, 2.676, 3.139], [3.003, 11.352, 9.051], [1.912, 4.296, 8.8], [9.267, 3.63, 7.423], [2.45, 0.14, 1.478], [0.372, 12.393, 5.276], [11.506, 8.257, 8.848]], "Ti": [[1.033, 9.548, 9.807], [2.297, 4.77, 5.75], [9.144, 4.861, 2.079], [1.567, 3.862, 11.668], [7.608, 2.902, 10.36], [9.992, 10.116, 1.82], [0.451, 3.334, 4.353], [9.247, 7.699, 10.205], [5.303, 7.162, 10.073], [9.804, 1.274, 11.212], [11.923, 10.227, 4.018], [7.101, 1.961, 7.614], [10.76, 11.321, 6.353], [2.201, 11.664, 11.773], [8.852, 9.587, 7.899], [6.072, 1.616, 4.952], [3.991, 8.411, 2.756], [2.758, 11.188, 6.25], [0.94, 1.341, 12.361], [6.854, 4.224, 6.114], [7.121, 4.175, 3.751], [8.853, 3.369, 12.674], [8.641, 2.142, 5.219], [12.074, 5.069, 2.418], [9.733, 6.244, 7.964], [0.754, 6.17, 0.258], [7.019, 4.917, 8.728]], "Zr": [[4.782, 6.222, 4.963], [10.332, 12.626, 3.89], [3.686, 5.572, 0.288], [6.915, 9.501, 10.602], [11.664, 3.102, 0.226], [1.898, 3.117, 1.717], [9.682, 10.624, 11.65], [5.337, 8.113, 0.035], [6.833, 9.138, 2.699], [2.266, 5.962, 2.975], [2.204, 8.729, 0.278], [12.342, 5.839, 10.167], [7.516, 12.168, 3.282], [10.602, 6.121, 12.755], [2.851, 0.994, 4.374], [8.136, 1.972, 2.291], [2.066, 10.757, 3.359], [4.981, 11.982, 11.103], [2.447, 6.828, 10.522], [0.059, 0.858, 2.665], [0.93, 6.92, 7.624], [11.375, 1.778, 6.004], [12.126, 4.438, 7.228], [7.642, 12.376, 9.607], [3.454, 8.671, 7.954], [5.146, 0.95, 2.14], [8.658, 9.801, 4.898], [3.834, 1.893, 12.379], [10.893, 7.997, 5.983], [7.916, 6.843, 5.065], [2.499, 1.389, 9.805], [2.252, 8.141, 5.117], [0.375, 9.797, 6.818], [7.933, 12.303, 6.445], [7.438, 5.756, 11.58], [10.063, 7.397, 2.961], [0.193, 8.167, 2.503], [6.045, 3.688, 0.754], [0.075, 11.004, 1.117], [6.269, 6.319, 2.236], [9.942, 1.04, 8.458], [4.247, 5.921, 7.887], [10.023, 4.155, 10.166], [12.228, 12.174, 11.243], [4.27, 3.622, 3.598], [12.028, 8.666, 11.946], [10.92, 10.927, 9.083], [5.765, 10.567, 8.055], [6.999, 7.6, 7.862], [4.649, 4.292, 10.472], [0.475, 12.427, 8.233], [7.502, 11.153, 0.493], [4.436, 10.843, 1.073], [12.467, 2.357, 9.662], [10.295, 0.203, 0.937], [8.447, 8.167, 0.283], [1.521, 2.019, 6.885], [4.46, 0.309, 7.303], [4.414, 3.114, 7.255], [4.935, 11.529, 4.383], [5.543, 9.001, 5.513], [6.981, 1.062, 12.372], [10.112, 4.835, 4.915]]}}, "structure_relaxed_by_dft": {"cubic_cell_side_angstrom": 12.796, "positions_angstrom": {"Al": [[12.778, 6.188, 4.831], [3.776, 9.446, 10.639], [5.276, 1.413, 9.79], [10.928, 2.613, 2.991], [3.034, 11.445, 9.061], [1.827, 4.354, 8.799], [9.163, 3.837, 7.168], [2.597, 12.633, 1.246], [0.393, 12.309, 5.214], [11.324, 8.468, 9.038]], "Ti": [[0.966, 9.646, 9.658], [2.204, 4.994, 5.844], [9.229, 4.871, 2.007], [1.642, 3.886, 11.664], [7.363, 2.989, 10.612], [10.084, 10.029, 1.783], [0.591, 3.348, 4.318], [9.049, 7.529, 10.152], [5.216, 7.173, 10.097], [9.65, 1.274, 11.143], [11.973, 9.996, 4.07], [7.09, 2.156, 7.823], [10.627, 11.476, 6.201], [1.986, 11.48, 11.572], [8.777, 9.659, 7.96], [6.135, 1.595, 4.858], [4.135, 8.241, 2.732], [2.742, 11.177, 6.305], [0.951, 1.293, 12.374], [6.652, 4.152, 6.067], [7.133, 3.991, 3.657], [8.887, 3.457, 12.645], [8.699, 2.083, 5.136], [12.075, 5.079, 2.354], [9.802, 6.301, 7.958], [0.833, 6.18, 0.229], [7.065, 4.934, 8.736]], "Zr": [[4.769, 6.227, 4.955], [10.517, 12.539, 3.682], [3.732, 5.597, 0.292], [6.915, 9.517, 10.603], [11.649, 3.153, 0.083], [1.855, 3.1, 1.689], [9.838, 10.241, 11.463], [5.401, 8.115, 0.083], [7.11, 8.999, 2.783], [2.278, 5.907, 3.001], [2.416, 8.857, 0.38], [12.215, 5.853, 10.169], [7.597, 12.158, 3.275], [10.64, 6.183, 12.725], [2.931, 0.792, 4.329], [8.277, 1.919, 2.182], [2.159, 10.634, 3.414], [4.765, 11.937, 11.414], [2.362, 6.857, 10.568], [0.258, 0.789, 2.591], [0.744, 7.061, 7.753], [11.44, 1.724, 5.88], [12.059, 4.386, 7.224], [7.664, 12.365, 9.718], [3.418, 8.686, 7.886], [5.188, 0.943, 2.166], [8.579, 9.824, 5.005], [3.839, 1.999, 12.376], [10.81, 7.977, 5.994], [7.958, 6.706, 5.179], [2.417, 1.481, 9.809], [2.154, 8.106, 5.169], [0.179, 9.872, 6.885], [7.867, 12.419, 6.523], [7.231, 5.749, 11.67], [10.084, 7.384, 3.015], [0.245, 8.124, 2.382], [6.025, 3.637, 0.861], [0.061, 10.975, 1.189], [6.346, 6.235, 2.345], [9.838, 1.303, 8.351], [4.252, 5.971, 7.865], [9.799, 4.136, 9.954], [12.084, 12.2, 11.219], [4.167, 3.559, 3.724], [12.36, 8.606, 12.037], [10.751, 11.246, 8.909], [5.721, 10.622, 8.047], [6.956, 7.64, 7.867], [4.547, 4.275, 10.411], [0.451, 12.465, 8.181], [7.714, 11.121, 0.474], [4.827, 10.769, 1.519], [12.374, 2.375, 9.718], [10.359, 0.177, 0.827], [8.453, 8.091, 0.275], [1.529, 1.98, 6.822], [4.411, 0.407, 7.235], [4.252, 3.172, 7.281], [5.113, 11.641, 4.624], [5.477, 8.981, 5.446], [6.878, 0.988, 12.444], [10.234, 4.756, 4.725]]}}, "notes_on_the_results": {"why_null": "Values of youngs_modulus_gpa, bulk_modulus_gpa and shear_modulus_gpa that aren't known to be sound are left out."}, "run_times": ["melt and quench on the learned potential PET-MAD-S 1.6, 6 runs (100 atoms): 5,993 to 9,766 s each on 4 vCPUs (AMD EPYC, Intel Xeon).", "r²SCAN relaxation in VASP, 6 runs (100 atoms): 1,562 to 2,986 s each on 16 vCPUs (AMD EPYC, Intel Xeon).", "r²SCAN elastic constants in VASP, 6 runs (100 atoms): 2,040 to 3,092 s each on 16 vCPUs (AMD EPYC, Intel Xeon)."]}